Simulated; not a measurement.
{"formula": "AgCrF6", "space_group": "P-1", "property": "a calculation that gave no result", "of": {"calculation": "a fit to the energies of spin orders", "settings": {"transition": "Curie"}}, "method": {"name": "a fit to the energies of spin orders, for the crystal as relaxed in r²SCAN+U+rVV10 (U = 1 eV on Cr)", "program": "The DFT code for the ground state"}, "notes": ["The remaining notes are on the crystal's structure and ground state.", "r²SCAN+U+rVV10 can choose the wrong magnetic order, or give one to a crystal that really has none.", "With a U, an order of the d orbitals can distort a crystal far more than it really does."], "caution": "Some of these results are doubtful; see the notes after them.", "structure": {"cell": {"a": 4.845, "b": 4.95, "c": 5.362, "alpha": 113.64, "beta": 91.51, "gamma": 118.93}, "sites": [["Ag", "1a", 0, 0, 0], ["Cr", "1f", 0.5, 0, 0.5], ["F", "2i", 0.1284, 0.5903, 0.2852], ["F", "2i", 0.2753, 0.1542, 0.7207], ["F", "2i", 0.4389, 0.1729, 0.2652]], "relaxed_in": "r²SCAN+U+rVV10 (U = 1 eV on Cr)", "starting_structure": "a calculated one from the Alexandria database"}, "ground_state": {"method": "r²SCAN+U+rVV10", "program": "dft", "energy_above_hull_meV_per_atom": 0, "magnetic_order": "ferrimagnetic"}, "notes_on_the_results": {"notes": ["Those differ slightly, which adds to the error of any difference between the runs, and can by itself fail a check.", "The calculation in r²SCAN+U+rVV10 (U = 1 eV on Cr) gave no ordering temperature. The couplings were to be fitted to the energies of collinear orders. 15 runs were made, in cells of up to 32 atoms, of which 7 are left out, for moments that changed their sizes or directions. The k-meshes have 45 to 180 points. That leaves too few to fix the couplings, so there are no values. Spins that turn over or change size with their order don't follow a Heisenberg model.", "The remaining notes are on the crystal's structure and ground state.", "The crystal's relaxation began in space group C2/m with 8 atoms in the primitive cell, and didn't keep that symmetry.", "The crystal has moments on Ag, which has no U, and in our tests on such compounds the gap in r²SCAN+U+rVV10 was typically a third of HSE06's."]}, "run_times": {"this_calculation": ["r²SCAN+U+rVV10 single point, 8 runs (spin-polarised): from 10 s (8 atoms, 180 k-points) to 23 s (32 atoms, 45 k-points) on 16 vCPUs (AMD EPYC), summing to 2.0 min.", "r²SCAN+U+rVV10 single point, 7 runs (spin-polarised): from 26 s (8 atoms, 180 k-points) to 56 s (32 atoms, 45 k-points) on 16 vCPUs, summing to 4.8 min.", "Together these used 1.8 vCPU-hours."]}}